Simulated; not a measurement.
{"formula": "Cu3Co4O12", "space_group": "Im-3", "property": "optical response and colour of a metal", "method": {"name": "r²SCAN+U (U = 2.3 eV on Co)", "program": "dft", "known_error": "In our tests on 21 metals, its reflectance near 633 nm missed the measured one by 4 percentage points in the median, but by 19 to 28 in copper, TiN and AuAl₂, and in an earlier test by 38 in VN."}, "notes": ["The spectrum is that of independent particles, without local fields or spin–orbit coupling. The free electrons' damping isn't calculated, but taken as 0.1 eV. The transitions between bands are smeared by 0.1 eV, and their lifetimes, which would smooth peaks and dips, are left out.", "A reflectance is a flat surface's at normal incidence, and the colour is that of its mirror reflection in daylight. They and ε are means over polarisations. The film is free-standing and has that mean ε, and the sunlight is AM1.5G. The sphere is far smaller than the wavelength, and a value for a range is a mean over photon energy.", "These are the figures of the magnetic order that is given, and can change much with that order. The plasma energy and colour can be far off if the moments are false.", "The lowest plasmon is taken as the first energy at which ε₁ rises through zero with an ε₂ under 2, or under 5 if that zero is sharp. The strongest peak of energy loss can lie far higher. Over 8 eV ε₁ often grazes zero, so the plasmon can be many eV wide, and another zero could have counted. Its energy hasn't been tested against measurement.", "The remaining notes are on the crystal's structure and ground state.", "r²SCAN binds monovalent Cu in oxides too weakly against divalent Cu and the metal, by about 0.1 eV for each Cu atom in our test against measurement. So it makes Cu₂O unstable against CuO and Cu, though the real one is stable.", "r²SCAN+U can choose the wrong magnetic order, or give one to a crystal that really has none."], "caution": "The crystal's structure or ground state is in some doubt; see the notes after the results.", "structure": {"cell": {"a": 7.007}, "sites": [["Cu", "6b", 0, 0.5, 0.5], ["Co", "8c", 0.25, 0.25, 0.25], ["O", "24g", 0, 0.1802, 0.3143]], "relaxed_in": "r²SCAN+U (U = 2.3 eV on Co)", "starting_structure": "a calculated one from the Materials Project"}, "values": {"unscreened_plasma_energy_of_free_electrons_eV": 1.53, "lowest_plasmon_eV": 8.3, "interband_onset_eV": null, "reflectance_percent": {"450 nm": 34, "550 nm": 35, "633 nm": 34, "650 nm": 34}, "permittivity_at_633_nm": {"ε1": 11, "ε2": 7.2}, "interband_ε2": {"0.5 eV": 12, "0.75 eV": 9.2, "1 eV": 4.3, "1.25 eV": 3.6, "1.5 eV": 2.8, "2 eV": 7.5, "3 eV": 10, "5 eV": 6.3}, "colour_CIELAB": {"L*": 65, "a*": -1, "b*": 1, "C*": 1}, "sunlight_absorbed_by_an_opaque_piece_percent": 68, "daylight_through_a_10_nm_film_percent": 42, "absorption_of_a_small_sphere_in_water_um2_per_um3": {"400 to 700 nm": 9.6, "700 to 1350 nm": 4.0}, "mean_interband_ε2_from_800_to_2500_nm": 6.0}, "ground_state": {"method": "r²SCAN+U", "program": "dft", "energy_above_hull_meV_per_atom": 146, "magnetic_order": "ferromagnetic"}, "notes_on_the_results": {"notes": ["The mean ε₁ first rises through zero at 0.56 eV, but with an ε₂ of 13 that is too damped to count as a plasmon. The lowest zero that is sharp, or has little loss, is the plasmon at 8.30 eV.", "Up to 8 eV, the mean ε₂ of the transitions between bands has a local peak of 14 at 3.8 eV. It is already over 1 at 0.3 eV, the lowest energy that is looked at, so no onset is given. A clear window, in which it stays under 1 just above the plasmon, is looked for only where the plasmon lies under 5 eV.", "Between 0.5 and 5 eV, a small sphere of it in water absorbs with its most prominent peak at 0.86 eV, where its cross-section for each volume is 8.1 μm² per μm³ and ε is 2.0 + 6.9i. By 5 eV that cross-section has risen further, to 72. The sphere's plasmon needs ε₁ near −3.5 and a small ε₂.", "The remaining notes are on the crystal's structure and ground state.", "The crystal's relaxation began in space group C2/m with 19 atoms in the primitive cell, and ended within 0.03 Å of the higher symmetry of space group Im-3.", "One compound that might be among its lowest competing phases, Cu₅Co₁₉O₃₂ (structure by analogy, space group R3m, with 56 atoms in its primitive cell), went uncalculated, so the energy above the hull may be too low.", "The Co ions lie on a symmetry axis and, by a rough count from the net moment, may have their d level partly filled. Uniform strains that split it led to no clearly lower state, but no run started from a Jahn–Teller distortion that alternates from ion to ion. So r²SCAN+U could have missed a gap that needs such a distortion, or an order of the orbitals or charges.", "The crystal comes out as a metal with its U, which suits insulators: a U favours moments, and an order of charges or orbitals that would open a gap can be missed."]}, "run_times": {"this_property": ["r²SCAN+U single point with independent-particle optics (19 atoms, 8×8×8 k-mesh, 181 bands, k·p interpolation between the k-points, spin-polarised): 40 s on 16 vCPUs (AMD EPYC)."]}}